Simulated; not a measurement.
{"formula": "Zn", "space_group": "P6_3/mmc", "property": "electron–phonon coupling and superconductivity", "method": {"name": "Harmonic phonons and their coupling to the electrons by linear response in r²SCAN, without spin–orbit coupling, and then the isotropic Eliashberg equations, with an assumed μ* of 0.13, the conventional value (arXiv:cond-mat/9604124), which we take at the phonons' root mean square energy", "program": "dft", "known_error": "In our tests on 39 superconductors it gave 0.3 to 5.5 times the measured transition temperature, and typically 1.3 times, on 20 its λ was typically 1.5 times the value inferred from experiment, and a few metals that hardly superconduct, or don't, got transitions of up to 12 K."}, "notes": ["The mesh of phonons stands for a supercell 14 Å wide. The electrons' smearing of 0.4 eV, with which the phonons were calculated, can hide a weak charge-density wave. For the sums over the Fermi surface, the phonons and their coupling were interpolated onto a much denser mesh.", "Our own script gets the gap at 0 K, which is Δ and not 2Δ, from the isotropic transition by Mitrović's fit, the coherence length from that gap, and the penetration depth from λ and the plasma energy, as means over directions for a crystal without defects."], "caution": "Some of these results are doubtful; see the notes after them.", "structure": {"cell": {"a": 2.623, "c": 4.813}, "sites": [["Zn", "2c", "1/3", "2/3", 0.25]], "relaxed_in": "r²SCAN", "starting_structure": "a measured one from the Crystallography Open Database"}, "values": {"electron_phonon_coupling_lambda": 0.46, "three_lowest_branches_share_of_lambda_percent": 71, "most_strongly_coupled_share_of_the_zone_that_gives_half_of_lambda_percent": 29, "superconducting_temperature_K": 0.48, "superconducting_temperature_at_other_mu_star_K": {"0.10": 0.92, "0.16": 0.21}, "superconducting_temperature_anisotropic_K": 0.65, "superconducting_temperature_by_mcmillans_formula_K": 0.56, "superconducting_temperature_by_allen_and_dynes_formula_K": 0.57, "superconducting_gap_meV": 0.073, "london_penetration_depth_nm": 26, "coherence_length_nm": 3100, "sommerfeld_coefficient_with_phonon_enhancement_mJ_per_K2_per_mol_of_formula_units": 0.65, "states_of_both_spins_at_fermi_level_per_eV_per_atom": 0.19, "plasma_energy_eV": 9.3, "root_mean_square_fermi_speed_1e6_m_per_s": 1.58, "coupling_weighted_logarithmic_mean_phonon_energy_meV": 11, "coupling_weighted_root_mean_square_phonon_energy_meV": 14, "lambda_times_mean_square_phonon_energy_meV2": 87, "phonon_energy_below_which_half_of_lambda_lies_meV": 10, "highest_phonon_energy_meV": 28}, "measured": ["The measured resistivity is 5.9 μΩ cm, at 293 K (quoted by Wikipedia).", "The measured resistivity is 5.59 μΩ cm, along c, at 273 K, on a single crystal (assessed by Hall and Germann, 1970).", "The measured resistivity is 5.39 μΩ cm, in the basal plane, at 273 K, on a single crystal (assessed by Hall and Germann, 1970).", "The measured superconducting critical temperature is 0.85 K (quoted by Shang and Liu, arXiv:2601.13292, 2026).", "The measured Sommerfeld coefficient is 0.64 mJ/K² per mole of formula units, from the heat capacity (quoted by Wikipedia).", "A measured resistivity includes scattering by defects, and in a magnet by spins.", "A measured coefficient includes the enhancement of the electrons' mass by phonons and by spin fluctuations.", "Measured: Sommerfeld coefficient 0.64 mJ/(K²·mol of atoms) (low-temperature specific heat).", "Measured: electron–phonon coupling constant 0.38 (hcp).", "Measured: electron–phonon coupling constant 0.38 (by McMillan's formula, from Tc and Debye temperature, mu* = 0.1).", "Measured: plasma energy 10 eV.", "Measured: plasma energy 10.01 eV.", "Measured: superconducting temperature 0.852 K (calorimetric).", "Measured: superconducting temperature 0.875 K (crystalline state).", "Measured: superconducting temperature 0.85 K (zero field)."], "ground_state": {"method": "r²SCAN", "program": "dft", "energy_above_hull_meV_per_atom": 0, "magnetic_order": "none"}, "notes_on_the_results": {"notes": ["The anisotropic transition temperature is from equations that let the gap vary over the Fermi surface, and follow the density of states away from the Fermi level. At a quarter of that temperature, the middle 90% of the states at the Fermi level have gaps of 0.062 to 0.129 meV, a spread of 76% of their mean. With a transition under 1 K, that spread is unsure, and isn't among the values.", "With an eighth of the points on the mesh for the Fermi surface, λ comes out 3% lower, and the transition within 0.1 K. The full mesh's density of states is within 3% of the converged one. There were 2 runs, in which the phonons' mesh, the k-points and the Fermi surface's mesh stood for supercells of the following widths. At 13, 39 and 105 Å, the softest phonons depended much on their interpolation, and λ was 0.44. The run at 14, 43 and 116 Å gave this result. At q = (0, 0, 0.5) and q = (0.5, 0, 0.5) in the reciprocal axes of the cell that is given, where a distortion would double the primitive cell, the phonons are merely interpolated, so an instability there could be missed. Plainly interpolated, some phonons would be imaginary, and only their correction on a finer mesh of k-points makes them real, so λ is rougher than usual.", "The remaining notes are on the crystal's structure and ground state.", "Its volume ends 6% smaller than in the measured structure from which it began, which is beyond the usual error."]}, "run_times": {"this_property": ["r²SCAN single point (2 atoms, 405 k-points): 4 s on 4 vCPUs (AMD EPYC).", "r²SCAN relaxation, 2 runs (2 atoms, 6 steps): 9 s (3,971 k-points) and 14 s (8,750 k-points) on 4 vCPUs (AMD EPYC).", "r²SCAN DFPT electron–phonon coupling with its ground state, Boltzmann resistivity and Eliashberg equations, 2 runs (2 atoms): 12 min (2,025 k-points, 75-point q-mesh, 38,400-point fine k- and q-mesh) and 24 min (2,916 k-points, 108-point q-mesh, 55,296-point fine k- and q-mesh) on 16 vCPUs (AMD EPYC).", "Together these used 9.7 vCPU-hours."]}}